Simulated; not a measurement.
{"formula": "Au4Zn2AlSn", "space_group": "R-3m", "property": "relaxed structure and formation energy", "method": {"name": "r²SCAN", "program": "dft", "known_error": "On alloys and other crystals with few anions or none in our tests, it missed measured formation enthalpies by 0.05 eV per atom and volumes by 1.5% on average. Its competing phases and elements may have used any of our builds. Put on one zero, their energies agreed within 0.13 meV per atom in nine of ten, but about one magnetic run in fifty ended in another state."}, "notes": ["A learned potential took the relaxation's first steps, and DFT finished it. No distortion of lower symmetry was looked for, except any that an order of spins or orbitals brings, so the crystal may be unstable against one.", "The values with spin–orbit coupling rest on a further run, with no atom moved. All the others leave it out.", "The hull is built from a list of measured and predicted phases of these elements, in the same method. Most of those were relaxed by a learned potential and then loosely by DFT, which in a few left the potential's cell as it was.", "In our tests the cohesive energies of 22 transition metals missed by 0.4 eV per atom on average, and a compound carries its elements' errors in proportion.", "The states at the Fermi level are averaged over about 0.1 eV.", "A label such as Au1 counts that element's sites, in the structure's order.", "The formation energy is relative to fcc Au, hcp Zn, fcc Al and grey Sn.", "Our list of phases has no other structure of this formula, so none was compared.", "r²SCAN puts grey tin, the reference for Sn, about 0.1 eV per atom too far below white tin, the metal (against the real difference in Mehl et al., arXiv:2010.07168). So a metal's formation energy can be about 0.1 eV too high for each Sn atom, as our fit to measured intermetallics also finds, with a wide scatter. That changes its energy above the hull only where elemental Sn is a competing phase."], "caution": "Some of these results are doubtful; see the notes after them.", "values": {"formation_energy_eV_per_atom": -0.148, "energy_above_hull_meV_per_atom": 103, "cohesive_energy_eV_per_atom": 3.08, "band_gap_eV": 0.0, "states_at_fermi_level_per_eV_per_atom": 0.31, "unenhanced_sommerfeld_coefficient_mJ_per_K2_per_mol_of_atoms": 0.73, "density_g_per_cm3": 12.31, "volume_Å3_per_atom": 17.95, "magnetic_order": "none", "formation_energy_with_spin_orbit_eV_per_atom": -0.154, "band_gap_with_spin_orbit_eV": 0.0, "states_at_fermi_level_with_spin_orbit_per_eV_per_atom": 0.32, "dimensions_of_bonding": 3, "is_polar": false, "nearest_neighbours_Å": {"Au–Zn": 2.64, "Au–Al": 2.68, "Au–Sn": 2.98}, "neighbours": {"Au1": "3 Zn at 2.64 Å, 1 Al at 2.73 Å, 3 Sn at 2.98 Å and 3 Au at 3.14 Å", "Au2": "3 Al at 2.68 Å, 4 Zn (3 at 2.76 and 1 at 2.86 Å), 6 Au (3 at 3.09 and 3 at 3.14 Å) and 1 Sn at 3.42 Å", "Zn": "7 Au (3 at 2.64, 3 at 2.76 and 1 at 2.86 Å), 3 Al at 3.21 Å and 3 Sn at 3.44 Å", "Al": "8 Au (6 at 2.68 and 2 at 2.73 Å) [cube]", "Sn": "8 Au (6 at 2.98 and 2 at 3.42 Å) and 6 Zn at 3.44 Å"}, "lowest_mixture_of_other_formulas": [{"formula": "AuZn", "space_group": "P2_13", "share_of_atoms": 0.286, "formation_energy_eV_per_atom": -0.232, "structure_is_by_analogy": true}, {"formula": "Au2Zn2Al", "space_group": "P2_1/m", "share_of_atoms": 0.268, "formation_energy_eV_per_atom": -0.313, "structure_is_from": "our own calculations"}, {"formula": "AuSn", "space_group": "P6_3/mmc", "share_of_atoms": 0.25, "formation_energy_eV_per_atom": -0.13, "structure_is_from": "the Materials Project"}, {"formula": "Au7Al4", "space_group": "P2_1/m", "share_of_atoms": 0.196, "formation_energy_eV_per_atom": -0.349, "structure_is_from": "our own calculations"}], "energy_above_that_mixture_meV_per_atom": 103}, "structure": {"cell": {"a": 4.389, "c": 25.818}, "sites": [["Au", "6c", 0, 0, 0.1057], ["Au", "6c", 0, 0, 0.3676], ["Zn", "6c", 0, 0, 0.2569], ["Al", "3a", 0, 0, 0], ["Sn", "3b", 0, 0, 0.5]], "relaxed_in": "r²SCAN", "before_relaxation": {"source": "a calculated one from the Alexandria database", "space_group": "R-3m", "cell": {"a": 4.47, "c": 25.636}, "sites": [["Au", "6c", 0, 0, 0.1065], ["Au", "6c", 0, 0, 0.3664], ["Zn", "6c", 0, 0, 0.2544], ["Al", "3a", 0, 0, 0], ["Sn", "3b", 0, 0, 0.5]]}}, "notes_on_the_results": {"notes": ["In a separate calculation of its elastic constants at 0 K, a strain lowered the structure's energy, so it came out mechanically unstable. These values are for it undistorted.", "The AuZn in the mixture lies 10 meV per atom below a measured form, which is in space group Pm-3m (COD 1510322).", "No lower state came from starting with parallel spins."]}, "run_times": {"relaxation_and_ground_state": ["The learned potential PET-MAD, first guess at the structure, which DFT may not use (8 atoms): 17 s on 4 vCPUs (AMD EPYC).", "r²SCAN single point, 5 runs (8 atoms): from 12 s (81 k-points, spin-polarised) to 20 s (722 k-points) on 4 vCPUs (Intel Xeon), summing to 82 s.", "r²SCAN relaxation (8 atoms, 338 k-points, 7 steps): 7 s on 16 vCPUs (AMD EPYC).", "r²SCAN single point with band energies (8 atoms, 392 k-points, bands at 156 k-points): 7 s on 16 vCPUs (AMD EPYC).", "r²SCAN single point with density of states (8 atoms, 196 k-points, 1,568-point k-mesh for the density of states): 29 s on 4 vCPUs (Intel Xeon).", "r²SCAN+SOC single point with density of states (8 atoms, 196 k-points, 1,568-point k-mesh for the density of states): 17 s on 16 vCPUs (AMD EPYC).", "Together these used 17 vCPU-minutes."]}}